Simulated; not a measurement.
{"material": "P6₃/mmc Cr₂AlC(0001) on P-6m2 TaN(10-10)", "family": "joints between two conductors", "design": {"substrate": "TaN P-6m2", "film": "Cr2AlC", "fit": 1}, "method": "One abrupt interface between two stoichiometric slabs in vacuum, at 0 K, with the film strained to the substrate. Indices are on the axes of each space group's standard setting. Each crystal was relaxed beforehand in r²SCAN+rVV10 in VASP. The learned potential PET-MAD ranked its faces and endings, and with D3 chose the arrangement, and but for magnetic metals and some other magnets set the film's thinning and inner displacements and each slab's far face, which DFT holds as they are. r²SCAN+rVV10 in our DFT code (PAW, 480 eV, dipole correction) relaxed up to 6 Å on each side of the interface, and the same atoms of each slab alone, for up to three pairs of endings. The values are those of the pair with the highest work of separation less the cost of its two cuts, which is the potential's less what the bare slabs gain in DFT.", "check_against_measurements": {"summary": "The works were compared with published values for 30 pairs. The 6 pairs of solid elements, whose values rest on estimated surface energies, were 0.27 J/m² off (root mean square), but the 24 of a metal on a carbide, nitride or boride, mostly measured as liquid drops and then raised by 28% (the median by which the solid metals' calculated surface energies exceed their liquids' measured surface tensions), were 1.3 J/m² too high on average, and their differences hardly beat predicting none (1.15 against 1.26 J/m²). The work functions of 41 faces, nearly all of elements, were 0.31 eV off, and 0.11 eV too low on average. Works between other compounds, and the distance, are unchecked. About a fifth of the library was added after this comparison: most of its magnets, ordered alloys and semimetals, every crystal of over 24 atoms, and those with Pr, Nd or a noble gas.", "properties": {"work of separation": {"bar": "missed, with an error in a change of 1.18 J/m², against a bar of 0.45 and 1.44 for predicting no change", "least_change_taken_as_resolved": "1.45 J/m²"}, "contact potential": {"bar": "missed, with an error in a change of 0.41 eV, against a bar of 0.30 and 0.82 for predicting no change", "least_change_taken_as_resolved": "0.45 eV"}}}, "warnings": ["Cr₂AlC is taken to have no magnetic order, and so has no spin here, whether or not r²SCAN would give it a moment.", "Nothing tests how far the two crystals would react in time, or whether this interface could be grown. Other faces, endings or oxygen contents can give very different values."], "substrate": {"formula": "TaN", "space_group": "P-6m2", "lattice_lengths_A": [2.931, 2.931, 2.881], "face": "(10-10)", "cells_in_the_ending": 1, "outer_planes_before_relaxing": "N, Ta at 0.8 Å, N at 2.5 Å", "on_the_relaxed_bare_face": "each element's outermost atom lies at a depth of 0.0 Å for N and 0.6 Å for Ta", "bare_work_function_eV": 5.48}, "film": {"formula": "Cr2AlC", "space_group": "P6_3/mmc", "lattice_lengths_A": [2.824, 2.824, 12.603], "face": "(0001)", "cells_in_the_ending": 1, "outer_planes_before_relaxing": "Cr, C at 1.1 Å, Cr at 2.1 Å", "on_the_relaxed_bare_face": "each element's outermost atom lies at a depth of 0.0 Å for Cr, 1.0 Å for C and 4.1 Å for Al", "note": "The lattice lengths are the unstrained crystal's, and the bare levels the strained film's.", "bare_work_function_eV": 4.7}, "fit": "6 cells of Cr₂AlC(0001) on 5 of TaN(10-10), with [11-20] along [0001], in 42.2 Å² and 98 atoms; the film is strained by +2.0% and −0.1% in the plane and −0.8% along its normal", "values": {"work_of_separation_J_per_m2": 4.02, "shortest_distance_across_A": 1.91, "contact_potential_eV": -0.78}, "standard_errors": {}, "definitions": {"work_of_separation_J_per_m2": "The energy to part the interface into two relaxed slabs, with the film still strained.", "shortest_distance_across_A": "The shortest distance between an atom of the substrate and one of the film.", "contact_potential_eV": "The film's work function less the substrate's, on the bare faces that join."}, "search": ["the learned potential PET-MAD, with D3's dispersion, relaxed 32 placings of 2 pairs of endings, and has a work of separation of 3.98 J/m² for this one", "TaN ends, before relaxing and in one cell of its face, in N, Ta at 0.8 Å, N at 2.5 Å", "Cr₂AlC ends, before relaxing and in one cell of its face, in Cr, C at 1.1 Å, Cr at 2.1 Å"], "other_endings": ["in the same DFT with Cr₂AlC ending in Al, Cr at 2.1 Å, which ranks 1.38 J/m² behind: contact potential −0.96 eV and work of separation 2.57 J/m², with a bare work function of 4.52 eV for Cr₂AlC and Al–N nearest across (its joined cell's furthest atom, of Al, moved 0.29 Å)"], "bonding": "shortest distance across 1.91 Å (Cr–N, the film's atom first); contacts within 1.17 times their covalent radii and 0.7 Å of both atoms' shortest: Cr–N 23.7 per nm² at 1.91–2.40 Å, Cr–Ta 14.2 per nm² at 2.66–2.89 Å", "structure": {"cell_A": [[2.881, 0.0, 0.0], [0.0, 14.653, 0.0], [0.0, 0.0, 38.4]], "symbols": "Ta N Ta N Ta N Ta N Ta N Ta N Ta N Ta N Ta N Ta N Ta N Ta N Ta N Ta N Ta N Ta N Ta N Ta N Ta N Ta N Ta N Ta N Ta N Ta N Ta N Al Cr C Cr Al Cr C Cr Al Cr C Cr Al Cr C Cr Al Cr C Cr Al Cr C Cr Al Cr C Cr Al Cr C Cr Al Cr C Cr Al Cr C Cr Al Cr C Cr Al Cr C Cr", "substrate_atoms": 50, "positions_from_the_learned_potential_A": [[0.0, 2.93, 7.6], [1.44, 1.47, 8.43], [0.0, 1.47, 10.12], [1.44, 14.65, 10.97], [0.0, 2.93, 12.65], [1.44, 1.47, 13.5], [0.0, 1.48, 15.22], [1.44, 0.01, 16.03], [0.0, 14.61, 17.75], [1.44, 1.43, 18.65], [0.0, 5.86, 7.6], [1.44, 4.4, 8.43], [0.0, 4.4, 10.12], [1.44, 2.93, 10.97], [0.0, 5.86, 12.65], [1.44, 4.4, 13.5], [0.0, 4.39, 15.22], [1.44, 2.93, 16.09], [0.0, 2.93, 17.83], [1.44, 4.45, 18.69], [0.0, 8.79, 7.6], [1.44, 7.33, 8.43], [0.0, 7.33, 10.12], [1.44, 5.86, 10.97], [0.0, 8.79, 12.65], [1.44, 7.33, 13.5], [0.0, 7.32, 15.17], [1.44, 5.85, 16.03], [0.0, 5.9, 17.75], [1.44, 7.38, 18.34], [0.0, 11.72, 7.6], [1.44, 10.26, 8.43], [0.0, 10.26, 10.12], [1.44, 8.79, 10.97], [0.0, 11.72, 12.65], [1.44, 10.26, 13.5], [0.0, 10.26, 15.17], [1.44, 8.79, 15.98], [0.0, 8.8, 17.69], [1.44, 10.25, 18.47], [0.0, 0.0, 7.6], [1.44, 13.19, 8.43], [0.0, 13.19, 10.12], [1.44, 11.72, 10.97], [0.0, 14.65, 12.65], [1.44, 13.19, 13.5], [0.0, 13.19, 15.18], [1.44, 11.72, 15.99], [0.0, 11.71, 17.71], [1.44, 13.13, 18.35], [1.44, 9.43, 30.8], [0.0, 10.24, 28.64], [1.44, 11.05, 27.59], [1.44, 9.42, 26.52], [2.88, 10.22, 24.39], [1.44, 9.45, 22.23], [1.44, 11.11, 21.14], [0.0, 10.24, 20.08], [0.0, 6.99, 30.8], [1.44, 7.8, 28.64], [0.0, 8.61, 27.59], [0.0, 6.97, 26.52], [1.44, 7.8, 24.4], [0.0, 6.95, 22.31], [2.88, 8.59, 21.21], [1.44, 7.69, 20.22], [1.44, 4.55, 30.8], [0.0, 5.36, 28.64], [1.44, 6.17, 27.59], [1.44, 4.53, 26.52], [2.88, 5.36, 24.45], [1.44, 4.53, 22.4], [1.44, 6.12, 21.28], [2.88, 5.2, 20.29], [0.0, 2.11, 30.8], [1.44, 2.91, 28.64], [0.0, 3.72, 27.59], [0.0, 2.09, 26.52], [1.44, 2.91, 24.49], [0.01, 2.11, 22.47], [2.88, 3.68, 21.4], [1.44, 2.9, 20.28], [1.44, 14.32, 30.8], [0.0, 0.47, 28.64], [1.44, 1.28, 27.59], [1.44, 14.3, 26.52], [2.88, 0.44, 24.48], [1.44, 14.32, 22.4], [1.44, 1.3, 21.44], [0.01, 0.63, 20.32], [0.0, 11.87, 30.8], [1.44, 12.68, 28.64], [0.0, 13.49, 27.59], [0.0, 11.86, 26.52], [1.44, 12.64, 24.42], [0.0, 11.84, 22.25], [0.0, 13.57, 21.3], [1.44, 12.87, 20.24]], "relaxed_positions_A": [[0.0, 2.93, 7.6], [1.44, 1.47, 8.43], [0.0, 1.47, 10.12], [1.44, 14.65, 10.97], [0.0, 2.93, 12.65], [1.44, 1.47, 13.5], [0.0, 1.47, 15.22], [1.44, 0.01, 16.04], [0.0, 14.63, 17.75], [1.44, 1.45, 18.62], [0.0, 5.86, 7.6], [1.44, 4.4, 8.43], [0.0, 4.4, 10.12], [1.44, 2.93, 10.97], [0.0, 5.86, 12.65], [1.44, 4.4, 13.5], [0.0, 4.38, 15.21], [1.44, 2.93, 16.09], [0.0, 2.93, 17.82], [1.44, 4.44, 18.66], [0.0, 8.79, 7.6], [1.44, 7.33, 8.43], [0.0, 7.33, 10.12], [1.44, 5.86, 10.97], [0.0, 8.79, 12.65], [1.44, 7.33, 13.5], [0.0, 7.33, 15.17], [1.44, 5.85, 16.04], [0.0, 5.89, 17.73], [1.44, 7.36, 18.34], [0.0, 11.72, 7.6], [1.44, 10.26, 8.43], [0.0, 10.26, 10.12], [1.44, 8.79, 10.97], [0.0, 11.72, 12.65], [1.44, 10.26, 13.5], [0.0, 10.26, 15.17], [1.44, 8.8, 16.0], [0.0, 8.78, 17.7], [1.44, 10.25, 18.48], [0.0, 0.0, 7.6], [1.44, 13.19, 8.43], [0.0, 13.19, 10.12], [1.44, 11.72, 10.97], [0.0, 14.65, 12.65], [1.44, 13.19, 13.5], [0.0, 13.19, 15.18], [1.44, 11.72, 16.01], [0.0, 11.72, 17.71], [1.44, 13.14, 18.34], [1.44, 9.44, 30.8], [-0.0, 10.25, 28.63], [1.44, 11.06, 27.59], [1.44, 9.43, 26.51], [2.88, 10.22, 24.39], [1.44, 9.45, 22.25], [1.44, 11.11, 21.15], [-0.0, 10.23, 20.1], [-0.0, 7.0, 30.8], [1.44, 7.81, 28.63], [-0.0, 8.62, 27.59], [0.0, 6.99, 26.51], [1.44, 7.8, 24.41], [-0.0, 6.96, 22.31], [2.88, 8.58, 21.23], [1.44, 7.72, 20.23], [1.44, 4.56, 30.8], [-0.0, 5.37, 28.63], [1.44, 6.18, 27.59], [1.44, 4.54, 26.51], [2.88, 5.37, 24.46], [1.44, 4.53, 22.43], [1.44, 6.12, 21.26], [2.88, 5.19, 20.3], [-0.0, 2.12, 30.8], [1.44, 2.92, 28.63], [-0.0, 3.74, 27.59], [0.0, 2.1, 26.51], [1.44, 2.91, 24.5], [0.0, 2.11, 22.48], [2.88, 3.68, 21.43], [1.44, 2.91, 20.32], [1.44, 14.33, 30.8], [-0.0, 0.48, 28.63], [1.44, 1.29, 27.59], [1.44, 14.31, 26.51], [2.88, 0.44, 24.48], [1.44, 14.32, 22.4], [1.44, 1.31, 21.43], [0.0, 0.6, 20.34], [-0.0, 11.89, 30.8], [1.44, 12.69, 28.63], [-0.0, 13.5, 27.59], [0.0, 11.87, 26.51], [1.44, 12.63, 24.43], [-0.0, 11.86, 22.26], [0.0, 13.57, 21.31], [1.44, 12.86, 20.23]], "largest_force_eV_per_A": 0.032}, "run_times": ["structure search with the learned potential PET-MAD and D3 (98 atoms): 113 s on 16 vCPUs (AMD EPYC).", "r²SCAN+rVV10 relaxation of a slab in our DFT code, 5 runs (48 to 98 atoms): 40 to 264 s each on 16 vCPUs (AMD EPYC, Intel Xeon).", "r²SCAN+rVV10 single point of a slab in our DFT code, 5 runs (48 to 98 atoms): 24 to 138 s each on 16 vCPUs (AMD EPYC)."]}